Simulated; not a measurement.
{"material": "amorphous SiO₂/largely crystalline HfO₂ with an oxide layer of Pa", "family": "dipole layers between amorphous silica and largely crystalline hafnia", "design": {"dopant": "Pa", "codopant": null, "share": 50}, "added_cations_1e14_per_cm2": {"Pa": 7.26}, "method": "Learned potentials made this structure. NEP89 quenched the two films, and PET-MAD relaxed them, and then, with every mass set to 25 u, melted the middle of the stack at 5000 K, held it at 3200 K for 4.5 ps, cooled it to 1400 K in 9 ps and then to 100 K, and relaxed it. r²SCAN at 500 eV (PAW, Γ point, dipole correction) then relaxed it for up to 12 steps, towards 0.12 eV/Å. Atoms tagged 0 stayed where the potentials put them, and those tagged 2 moved as one body. The undoped stacks' and crystalline oxides' values were calculated beforehand in the DFT code, with the same PAW files. A threshold shift is the vacuum step of a blank, which is the same stack with a layer of HfO₂, less this stack's.", "check_against_measurements": "This method missed its check: for six elements, differences between mean shifts were 0.32 V off, where 0.25 was allowed and predicting no change gives 0.44. That supports a large change's direction, and not its size. The other quantities are unchecked. No measured shift was compared for Pa.", "limits": "There is no silicon channel, gate metal or fixed charge, and the layer was put at the interface by hand. The potentials have no explicit long-range electrostatics. PET-MAD's energies favour large dipoles more than r²SCAN's do, so it probably exaggerates differences between layers. The slab's free faces can set its gap. The melt's height is fixed by an assumed volume for each oxide, which the added thickness mostly repeats.", "note": "This is one small glass. Its step scatters from glass to glass by 0.6 to 1.2 V, depending on the layer, so only the mean of many is a prediction. A state's shares are as the DFT code divides it among the atoms, and another division would give other shares.", "zero_of_the_shifts": "The blank only adds HfO₂ to HfO₂, which should shift nothing, yet its vacuum step lies 0.26 ± 0.05 V from that of the stack with no layer, for an unknown cause. So the zero of these shifts is unsure by about that much, and those from the blank were mostly more negative than the measured ones.", "threshold_shift_of_all_cells_V": {"mean": -0.263, "standard_error": 0.056, "cells": 127, "mean_from_the_stack_with_no_layer": 0.001}, "r2SCAN": {"vacuum_step_hafnia_less_silica_eV": -1.845, "slab_gap_eV": 3.069, "highest_filled_state_shares": {"O": 0.93, "Si": 0.01, "Hf": 0.05, "Pa": 0.02}, "lowest_empty_state_shares": {"O": 0.12, "Si": 0.0, "Hf": 0.01, "Pa": 0.87}, "threshold_shift_V": 0.847, "largest_force_left_eV_per_angstrom": 0.466, "dopants": {"Pa": {"effective_coordination_number": 6.08, "oxygen_bond_angstrom": 2.211, "share_of_its_oxygens_on_Si": 0.38, "share_of_its_oxygens_on_Hf": 0.57}}, "Si_O_Si_bridges": 40, "oxygens_on_one_Si": 16, "O_O_bonds": 0}, "structure_from_the_learned_potentials": {"cell_angstrom": [10.5, 10.5, 30.0], "elements": "O O Si Si Si Si O Si O O O Si O O O O O O O O Si Si Si Si O O O O O O O Si O O O O O O Si O Si O O O Si Si Si Si O O Si Si Si O O O Si O O O O O O Si Si Si O O O O O O Hf O O O Hf O Hf O O Hf Hf O Hf O O O O Hf O Hf Hf O O O O O O O O O O O O O O O O Hf O O Hf Hf O Hf O O O O Hf Hf Hf O Hf Hf Hf Hf O O O O O O Hf O O O O Hf Hf O O Hf O O Pa O Pa Pa O O Pa O O O O Pa Pa O Pa O O O O O O O O Pa O O", "tags": "0100001111100111010100100100001000100110110110111110111110110001001100001121112222212221222111221122212121111112122221121212122112112221121121211111111111111111111111111111", "positions_angstrom": [[1.488, 1.186, 7.075], [3.23, 1.356, 9.898], [5.208, 3.607, 6.419], [2.001, 6.512, 8.64], [0.108, 1.765, 7.769], [2.524, 10.424, 6.849], [10.179, 7.747, 14.721], [7.283, 0.033, 12.537], [1.69, 2.724, 11.427], [3.489, 0.16, 12.824], [8.841, 3.086, 11.597], [10.142, 4.735, 8.069], [2.964, 9.984, 8.368], [7.121, 7.888, 10.601], [4.735, 9.844, 10.498], [7.58, 0.572, 19.128], [0.076, 7.246, 5.275], [8.131, 7.216, 13.044], [6.92, 10.474, 6.287], [8.549, 9.831, 13.27], [5.449, 0.636, 6.621], [6.545, 5.991, 6.56], [4.566, 5.141, 11.82], [3.738, 6.014, 6.284], [5.057, 3.62, 8.035], [6.746, 3.865, 10.013], [7.717, 6.801, 5.804], [5.443, 2.107, 5.942], [2.614, 6.814, 5.451], [1.752, 9.341, 5.917], [2.328, 7.157, 10.065], [5.653, 4.68, 9.098], [9.348, 0.839, 7.26], [1.266, 7.563, 7.643], [5.904, 9.727, 12.828], [9.539, 5.99, 7.248], [3.376, 6.123, 7.869], [3.739, 8.178, 12.128], [8.251, 4.142, 10.537], [9.103, 8.836, 6.39], [4.474, 9.608, 12.086], [9.53, 8.902, 10.69], [10.342, 3.314, 7.289], [4.186, 8.511, 18.881], [8.705, 2.507, 13.123], [9.23, 7.217, 6.204], [1.675, 1.423, 10.435], [6.063, 6.191, 15.927], [4.542, 5.109, 10.184], [9.18, 4.278, 9.254], [2.813, 0.194, 14.31], [4.172, 0.146, 9.246], [2.524, 7.221, 11.669], [8.21, 3.702, 14.169], [8.276, 5.573, 11.263], [7.411, 5.43, 19.225], [7.285, 6.755, 11.766], [7.96, 9.428, 8.484], [0.48, 1.684, 9.341], [7.5, 10.497, 10.912], [6.523, 4.466, 5.993], [3.907, 4.44, 5.856], [3.986, 0.092, 6.101], [8.04, 9.177, 10.105], [1.427, 7.761, 6.027], [8.323, 10.082, 7.058], [2.345, 8.129, 16.992], [3.065, 5.764, 12.2], [5.176, 6.732, 6.093], [1.083, 5.178, 8.68], [6.45, 5.825, 8.211], [5.37, 0.556, 8.24], [6.905, 2.778, 15.769], [8.362, 1.396, 15.927], [7.549, 4.388, 22.902], [5.751, 4.591, 16.102], [5.918, 9.732, 19.378], [0.896, 5.956, 18.911], [7.55, 8.168, 24.281], [0.554, 6.922, 22.7], [4.049, 4.393, 22.912], [5.8, 5.504, 23.186], [4.048, 8.171, 24.287], [0.709, 3.373, 18.938], [5.8, 0.26, 23.194], [0.55, 4.392, 22.912], [9.299, 1.622, 24.674], [3.936, 5.738, 19.091], [2.298, 1.627, 24.682], [4.049, 2.923, 24.305], [5.8, 1.624, 24.672], [0.495, 7.152, 20.61], [7.56, 7.033, 20.555], [9.854, 9.709, 17.029], [2.3, 9.32, 24.718], [2.299, 4.072, 24.725], [9.389, 5.815, 20.959], [8.081, 3.742, 17.341], [9.296, 4.068, 24.723], [0.552, 9.646, 22.902], [4.042, 1.674, 22.719], [2.27, 5.793, 21.11], [2.298, 6.877, 24.665], [5.788, 0.54, 21.088], [7.548, 1.67, 22.716], [1.198, 0.132, 11.301], [3.757, 3.224, 18.841], [5.707, 6.79, 17.416], [0.361, 2.912, 16.239], [4.362, 8.275, 16.658], [2.505, 1.785, 14.617], [4.037, 6.922, 22.701], [4.468, 1.019, 16.859], [0.551, 8.17, 24.286], [5.802, 9.316, 24.713], [2.3, 0.266, 23.199], [7.55, 9.642, 22.895], [5.804, 8.304, 20.839], [9.297, 8.337, 20.869], [4.048, 9.647, 22.902], [9.21, 9.754, 19.389], [0.549, 2.923, 24.306], [4.043, 1.959, 20.589], [9.301, 6.872, 24.654], [0.428, 2.027, 20.54], [9.299, 5.503, 23.186], [2.299, 5.51, 23.19], [4.136, 7.133, 20.587], [9.116, 3.034, 20.3], [5.802, 4.069, 24.724], [5.748, 5.824, 21.083], [0.33, 0.66, 19.077], [5.798, 6.875, 24.652], [0.551, 1.674, 22.719], [7.549, 2.921, 24.302], [2.278, 3.066, 20.945], [9.288, 0.552, 21.093], [9.298, 9.313, 24.712], [5.304, 1.794, 15.252], [7.543, 1.864, 20.645], [9.301, 0.26, 23.195], [10.38, 5.554, 16.148], [7.548, 6.916, 22.698], [2.304, 4.519, 19.528], [2.443, 0.547, 17.34], [4.323, 3.764, 12.631], [10.489, 9.411, 12.588], [0.63, 4.696, 13.457], [2.289, 9.83, 19.054], [0.206, 7.663, 16.865], [9.162, 6.826, 17.979], [2.332, 8.318, 20.668], [9.497, 4.717, 18.376], [10.059, 1.755, 13.592], [7.555, 8.537, 19.084], [5.01, 7.131, 15.113], [5.881, 3.052, 20.394], [9.298, 5.837, 14.29], [10.395, 1.122, 16.015], [5.543, 9.868, 17.227], [5.683, 4.394, 18.577], [5.855, 6.06, 12.188], [0.436, 8.55, 19.016], [3.801, 9.961, 15.368], [2.341, 0.566, 20.942], [7.351, 1.56, 13.071], [7.624, 6.266, 15.507], [1.29, 10.068, 14.347], [4.289, 0.642, 19.076], [2.212, 3.49, 13.252], [5.898, 2.414, 17.601], [1.141, 7.596, 12.364]]}, "structure_after_r2SCAN": {"cell_angstrom": [10.5, 10.5, 30.0], "elements": "O O Si Si Si Si O Si O O O Si O O O O O O O O Si Si Si Si O O O O O O O Si O O O O O O Si O Si O O O Si Si Si Si O O Si Si Si O O O Si O O O O O O Si Si Si O O O O O O Hf O O O Hf O Hf O O Hf Hf O Hf O O O O Hf O Hf Hf O O O O O O O O O O O O O O O O Hf O O Hf Hf O Hf O O O O Hf Hf Hf O Hf Hf Hf Hf O O O O O O Hf O O O O Hf Hf O O Hf O O Pa O Pa Pa O O Pa O O O O Pa Pa O Pa O O O O O O O O Pa O O", "tags": "0100001111100111010100100100001000100110110110111110111110110001001100001121112222212221222111221122212121111112122221121212122112112221121121211111111111111111111111111111", "positions_angstrom": [[1.488, 1.186, 7.075], [3.204, 1.331, 9.938], [5.208, 3.607, 6.419], [2.001, 6.512, 8.64], [0.108, 1.765, 7.769], [2.524, 10.424, 6.849], [10.272, 8.078, 14.566], [7.342, 0.314, 12.463], [1.704, 2.837, 11.48], [3.415, 0.07, 12.626], [8.89, 3.469, 11.635], [10.142, 4.735, 8.069], [2.964, 9.984, 8.368], [6.985, 8.151, 10.677], [4.851, 9.883, 10.442], [7.531, 1.484, 18.88], [0.076, 7.246, 5.275], [8.296, 7.267, 12.832], [6.92, 10.474, 6.287], [8.585, 10.096, 13.224], [5.449, 0.636, 6.621], [6.545, 5.991, 6.56], [4.587, 5.191, 11.872], [3.738, 6.014, 6.284], [5.057, 3.62, 8.035], [6.728, 3.812, 9.989], [7.717, 6.801, 5.804], [5.443, 2.107, 5.942], [2.614, 6.814, 5.451], [1.752, 9.341, 5.917], [2.368, 7.211, 10.034], [5.653, 4.68, 9.098], [9.348, 0.839, 7.26], [1.266, 7.563, 7.643], [5.964, 10.028, 12.814], [9.539, 5.99, 7.248], [3.376, 6.123, 7.869], [4.037, 8.148, 12.013], [8.2, 4.289, 10.436], [9.103, 8.836, 6.39], [4.603, 9.66, 12.016], [9.484, 8.983, 10.715], [10.342, 3.314, 7.289], [4.134, 9.354, 18.684], [8.686, 2.879, 13.122], [9.23, 7.217, 6.204], [1.664, 1.531, 10.48], [6.052, 6.812, 15.706], [4.589, 5.13, 10.231], [9.166, 4.221, 9.196], [2.811, 0.417, 14.084], [4.172, 0.146, 9.246], [2.694, 7.344, 11.604], [8.142, 4.11, 14.113], [8.109, 5.839, 10.799], [7.357, 6.446, 19.096], [7.249, 6.883, 11.653], [7.96, 9.428, 8.484], [0.499, 1.746, 9.344], [7.568, 10.716, 10.846], [6.523, 4.466, 5.993], [3.907, 4.44, 5.856], [3.986, 0.092, 6.101], [8.013, 9.315, 10.108], [1.427, 7.761, 6.027], [8.323, 10.082, 7.058], [2.335, 8.754, 16.839], [3.08, 5.876, 12.189], [5.176, 6.732, 6.093], [1.083, 5.178, 8.68], [6.45, 5.825, 8.211], [5.37, 0.556, 8.24], [6.99, 3.434, 15.872], [8.79, 2.459, 16.185], [7.49, 5.342, 22.65], [5.726, 5.224, 15.922], [5.851, 10.656, 19.141], [0.844, 6.9, 18.698], [7.491, 9.123, 24.029], [0.495, 7.876, 22.448], [3.99, 5.348, 22.66], [5.741, 6.458, 22.934], [3.989, 9.126, 24.035], [0.608, 4.301, 18.68], [5.741, 1.214, 22.942], [0.49, 5.347, 22.66], [9.24, 2.577, 24.422], [3.844, 6.646, 18.816], [2.239, 2.582, 24.429], [3.99, 3.878, 24.053], [5.741, 2.579, 24.42], [0.486, 8.111, 20.369], [7.483, 8.054, 20.329], [9.963, 10.482, 16.727], [2.241, 10.274, 24.466], [2.24, 5.026, 24.473], [9.38, 6.731, 20.681], [7.727, 4.526, 17.602], [9.237, 5.022, 24.471], [0.493, 10.601, 22.65], [3.983, 2.628, 22.466], [2.224, 6.724, 20.86], [2.239, 7.831, 24.413], [5.725, 1.492, 20.82], [7.489, 2.624, 22.464], [1.073, 0.301, 11.378], [3.704, 4.145, 18.701], [5.732, 7.394, 17.23], [1.12, 3.618, 15.352], [4.354, 8.91, 16.538], [2.793, 2.034, 14.303], [3.978, 7.877, 22.449], [4.456, 1.709, 16.467], [0.492, 9.124, 24.034], [5.742, 10.27, 24.461], [2.24, 1.22, 22.947], [7.49, 10.597, 22.643], [5.749, 9.243, 20.611], [9.248, 9.278, 20.584], [3.989, 10.601, 22.65], [9.172, 10.663, 19.074], [0.49, 3.877, 24.054], [3.984, 2.871, 20.323], [9.242, 7.827, 24.401], [0.397, 2.923, 20.279], [9.24, 6.458, 22.933], [2.24, 6.464, 22.938], [4.064, 8.021, 20.346], [9.08, 3.982, 20.148], [5.744, 5.024, 24.472], [5.643, 6.737, 20.821], [0.322, 1.578, 18.756], [5.739, 7.83, 24.4], [0.492, 2.629, 22.467], [7.49, 3.875, 24.05], [2.191, 3.989, 20.715], [9.262, 1.472, 20.804], [9.239, 10.267, 24.459], [5.679, 2.256, 15.054], [7.497, 2.775, 20.39], [9.242, 1.214, 22.943], [10.197, 6.091, 16.285], [7.489, 7.87, 22.446], [2.226, 5.429, 19.285], [2.345, 1.294, 16.968], [4.239, 3.907, 12.775], [10.463, 9.458, 12.581], [0.468, 5.229, 13.175], [2.254, 10.717, 18.842], [0.233, 8.363, 16.692], [9.157, 7.802, 17.845], [2.289, 9.246, 20.472], [9.322, 5.666, 18.445], [10.085, 2.26, 13.673], [7.483, 9.48, 18.821], [4.992, 7.766, 14.953], [5.847, 3.967, 20.142], [9.333, 6.133, 14.311], [10.732, 1.852, 15.882], [5.498, 10.599, 17.043], [5.621, 5.309, 18.383], [5.906, 6.11, 12.232], [0.449, 9.483, 18.784], [3.846, 10.387, 15.201], [2.243, 1.5, 20.674], [7.444, 1.838, 12.981], [7.624, 6.828, 15.365], [1.258, 10.438, 14.316], [4.129, 1.478, 18.831], [1.999, 3.811, 13.298], [5.626, 3.111, 17.401], [1.406, 7.961, 12.331]]}, "run_times": ["melt and quench of 2 cells with the learned potential PET-MAD, 64 runs (172 atoms): 2,159 to 5,336 s each on 4 vCPUs (AMD EPYC, Intel Xeon).", "r²SCAN relaxation, 128 runs (172 atoms): 265 to 5,356 s each on 16 vCPUs (AMD EPYC, Intel Xeon).", "HSE06 single point, 4 runs (172 atoms): 489 to 1,378 s each on 16 vCPUs (AMD EPYC, Intel Xeon)."]}